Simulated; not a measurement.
{"formula": "La2PtAl6Si4", "space_group": "R-3m", "property": "surface energy and work function", "of": {"face": "(0 0 0 1)", "termination": "Al, with Si at 0.67 Å beneath it as cut"}, "method": {"name": "r²SCAN on a slab", "program": "dft", "known_error": "In our r²SCAN tests, work functions were 0.2 eV too low on average and up to 0.7 (37 faces of 16 crystals), and five elements' mean surface energies within 21% of measurement; compounds' are untested."}, "notes": ["The surface stress is rough: in our test on one face of a metal, it went from 0.8 to 1.9 N/m with the mesh and the thickness.", "The cut breaks 13.1 Al–Si (2.53 Å) bonds per nm², besides 19.7 Al–Al (3.06 Å) contacts, for the two new faces together.", "The slab is bare and stoichiometric. A learned potential (PET-OMat) chose its cut and starting positions, from which r²SCAN relaxed it. A reconstruction may have been missed, and no other thickness was tried.", "The values leave out spin–orbit coupling."], "values": {"surface_energy_J_per_m2": 0.96, "work_function_eV": 4.23, "tensile_surface_stress_averaged_over_directions_N_per_m": 0.9, "outer_atoms_move_out_from_slab_middle_A": {"Al": -0.18}}, "structure": {"cell": {"a": 4.195, "c": 53.086}, "sites": [["La", "6c", 0, 0, 0.4326], ["Pt", "3a", 0, 0, 0], ["Al", "6c", 0, 0, 0.0476], ["Al", "6c", 0, 0, 0.1842], ["Al", "6c", 0, 0, 0.3193], ["Si", "6c", 0, 0, 0.1365], ["Si", "6c", 0, 0, 0.2695]], "relaxed_in": "r²SCAN", "starting_structure": "a guess, made by putting other elements into another crystal's structure, and relaxing or resizing it with learned potentials", "slab": {"atoms": 13, "thickness_A": 17.7, "surface_cell": {"a": 4.19, "b": 4.19, "gamma": 120.0}}}, "ground_state": {"method": "r²SCAN", "program": "dft", "energy_above_hull_meV_per_atom": 5, "magnetic_order": "none"}, "run_times": {"this_property": ["The learned potential PET-OMat, first guess at the structure, which DFT may not use (13 atoms): 7 s on 4 vCPUs (Intel Xeon).", "The learned potential PET-OMat, screening and relaxations of candidate slabs, 5 runs: from 23 s (at most 112 atoms, 1 face) to 4.4 min (at most 112 atoms, 14 faces) on 16 vCPUs, summing to 13 min.", "r²SCAN relaxation in a fixed cell, 4 runs (cell with vacuum): from 8 s (13 atoms, 81 k-points, 4 steps) to 2.0 min (39 atoms, 27 k-points, 6 steps) on 16 vCPUs, summing to 3.6 min.", "r²SCAN single point (13 atoms, 169 k-points, cell with vacuum): 37 s on 4 vCPUs (Intel Xeon).", "r²SCAN single point, 6 runs: from 21 s (13 atoms, 741 k-points) to 2.1 min (39 atoms, 52 k-points, cell with vacuum) on 16 vCPUs, summing to 5.5 min.", "Together these used 6.0 vCPU-hours.", "These runs were for 4 cuts of its faces together."]}}